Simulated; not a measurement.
{"formula": "Sr2MgZn3", "space_group": "Imm2", "property": "electric field gradients and quadrupole couplings", "method": {"name": "r²SCAN", "program": "dft", "known_error": "In our tests on 74 crystals, 83 quadrupole couplings of various elements lay typically 10% from the measured ones, and within 25% four times in five, though small ones can be far off."}, "notes": ["The gradients are for atoms at rest. Vzz is the tensor's principal value of largest size. A coupling is the size of eQVzz/h, for the isotope's tabulated quadrupole moment Q (Stone, IAEA, INDC(NDS)-0833, 2021). A site's number counts its element's sites in the structure's order."], "caution": "Some of these results are doubtful; see the notes after them.", "structure": {"cell": {"a": 4.358, "b": 4.616, "c": 16.338}, "sites": [["Sr", "2a", 0, 0, 0], ["Sr", "2b", 0, 0.5, 0.2681], ["Mg", "2a", 0, 0, 0.5947], ["Zn", "2a", 0, 0, 0.4228], ["Zn", "2b", 0, 0.5, 0.6852], ["Zn", "2b", 0, 0.5, 0.8428]], "relaxed_in": "r²SCAN", "starting_structure": "a calculated one from the Alexandria database"}, "values": {"sites": {"Sr1": {"Vzz_1e21_V_per_m2": -0.82, "asymmetry": 0.97, "isotope": "87Sr", "quadrupole_coupling_size_MHz": 6.05, "highest_NQR_line_MHz": 0.928}, "Sr2": {"Vzz_1e21_V_per_m2": 1.28, "asymmetry": 0.02, "isotope": "87Sr", "quadrupole_coupling_size_MHz": 9.41, "highest_NQR_line_MHz": 1.57}, "Mg": {"Vzz_1e21_V_per_m2": 1.77, "asymmetry": 0.34, "isotope": "25Mg", "quadrupole_coupling_size_MHz": 8.49, "highest_NQR_line_MHz": 2.49}, "Zn1": {"Vzz_1e21_V_per_m2": 4.98, "asymmetry": 0.01, "Vzz_axis": "along b", "isotope": "67Zn", "quadrupole_coupling_size_MHz": 14.7, "highest_NQR_line_MHz": 4.41}, "Zn2": {"Vzz_1e21_V_per_m2": 5.81, "asymmetry": 0.5, "Vzz_axis": "along a", "isotope": "67Zn", "quadrupole_coupling_size_MHz": 17.1, "highest_NQR_line_MHz": 4.92}, "Zn3": {"Vzz_1e21_V_per_m2": 5.7, "asymmetry": 0.24, "Vzz_axis": "along b", "isotope": "67Zn", "quadrupole_coupling_size_MHz": 16.8, "highest_NQR_line_MHz": 4.98}}}, "ground_state": {"method": "r²SCAN", "program": "dft", "energy_above_hull_meV_per_atom": 48, "magnetic_order": "none"}, "notes_on_the_results": {"notes": ["At Sr1, Sr2 and Mg, a coarser mesh of k-points may change the gradient by up to a quarter, or by 0.04 × 10²¹ V/m² where it is small.", "Where the asymmetry is near 1, Vzz's sign and axis say little."]}, "run_times": {"this_property": ["r²SCAN single point with electric field gradients (6 atoms, 2,688 k-points): 34 s on 16 vCPUs (AMD EPYC).", "r²SCAN single point with electric field gradients (6 atoms, 1,125 k-points): 53 s on 4 vCPUs (AMD EPYC).", "Together these used 13 vCPU-minutes."]}}